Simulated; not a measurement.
{"series": "The (31-41) twin boundary in hcp crystals", "what_changes": "the crystal", "about": "These values are gathered from the members' own records, and the series may have further members that aren't given here. A pair of members is compared in the methods that have both. The methods disagree on it if two put it in opposite orders, each by more than any stated margin, and it's otherwise too close to tell if one is within that margin. Signs are counted likewise. A percentage is null where the mean size is within the margin. Agreement between methods doesn't show that they're right.", "quantities": [{"quantity": "the boundary's energy, in J/m²", "methods_and_checks": [{"for": ["Co"], "about": "DFT at 0 K in the DFT code, on the lowest form that a search with potentials found, but for any that was set aside. The parted faces keep the boundary's repeat, with no larger reconstruction, and may keep part of the boundary. This sort missed its lab check, of clean boundaries in metals. The median of three of our higher-energy boundaries stood for a polycrystal. The energies were measured hot, and ours are at 0 K. Works of separation are unchecked."}, {"for": ["Hf", "Os", "Re", "Ru", "Ti", "Zr"], "about": "DFT at 0 K in the DFT code, on the lowest form that a search with potentials found, but for any that was set aside. r²SCAN relaxed it, and PBEsol and RPBE are single points, scaled to their own bulk volumes. The parted faces keep the boundary's repeat, with no larger reconstruction, and may keep part of the boundary. This sort missed its lab check, of clean boundaries in metals. The median of three of our higher-energy boundaries stood for a polycrystal. The energies were measured hot, and ours are at 0 K. Works of separation are unchecked."}], "members": [{"member": "Co"}, {"member": "Hf", "r²SCAN": 0.813, "PBEsol": 0.76, "RPBE": 0.765}, {"member": "Os", "r²SCAN": 2.504, "PBEsol": 2.624, "RPBE": 2.303}, {"member": "Re", "r²SCAN": 1.55, "PBEsol": 1.784, "RPBE": 1.533}, {"member": "Ru", "r²SCAN": 2.029, "PBEsol": 2.166, "RPBE": 1.85}, {"member": "Ti", "note": "In our r²SCAN single points the ω phase lies about 15 meV an atom below hcp, so an ω-like core would be favoured. With all its atoms free, the cleaved cell's thin grains or its second boundary changed, and r²SCAN's work of separation was 3.62 J/m². So the half of it around that boundary was held, which can leave the work a few per cent high. The grains are distorted even in their middles (an atom's neighbours lie up to 0.21 Å from their places), so the two boundaries interact. 63% of the cell's atoms fit neither grain, so this is a wide layer, perhaps of another phase, whose energy needn't be a sharp boundary's and may depend on the cell.", "r²SCAN": 0.569, "PBEsol": 0.554, "RPBE": 0.579}, {"member": "Zr", "note": "In our r²SCAN single points the ω phase lies about 15 meV an atom below hcp, so an ω-like core would be favoured. Few or none of the search's random starts led straight to this form, so a lower one may well exist. The grains are distorted even in their middles (an atom's neighbours lie up to 0.17 Å from their places), so the two boundaries interact. 59% of the cell's atoms fit neither grain, so this is a wide layer, perhaps of another phase, whose energy needn't be a sharp boundary's and may depend on the cell.", "r²SCAN": 0.504, "PBEsol": 0.499, "RPBE": 0.524}]}, {"quantity": "the work of separation, in J/m²", "methods_and_checks": [{"for": ["Co"], "about": "DFT at 0 K in the DFT code, on the lowest form that a search with potentials found, but for any that was set aside. The parted faces keep the boundary's repeat, with no larger reconstruction, and may keep part of the boundary. This sort missed its lab check, of clean boundaries in metals. The median of three of our higher-energy boundaries stood for a polycrystal. The energies were measured hot, and ours are at 0 K. Works of separation are unchecked."}, {"for": ["Hf", "Os", "Re", "Ru", "Ti", "Zr"], "about": "DFT at 0 K in the DFT code, on the lowest form that a search with potentials found, but for any that was set aside. r²SCAN relaxed it, and PBEsol and RPBE are single points, scaled to their own bulk volumes. The parted faces keep the boundary's repeat, with no larger reconstruction, and may keep part of the boundary. This sort missed its lab check, of clean boundaries in metals. The median of three of our higher-energy boundaries stood for a polycrystal. The energies were measured hot, and ours are at 0 K. Works of separation are unchecked."}], "members": [{"member": "Co"}, {"member": "Hf", "r²SCAN": 3.32, "PBEsol": 3.4, "RPBE": 2.78}, {"member": "Os", "r²SCAN": 5.79, "PBEsol": 6.06, "RPBE": 4.94}, {"member": "Re", "r²SCAN": 5.33, "PBEsol": 5.56, "RPBE": 4.57}, {"member": "Ru", "r²SCAN": 4.94, "PBEsol": 5.31, "RPBE": 4.14}, {"member": "Ti", "note": "In our r²SCAN single points the ω phase lies about 15 meV an atom below hcp, so an ω-like core would be favoured. With all its atoms free, the cleaved cell's thin grains or its second boundary changed, and r²SCAN's work of separation was 3.62 J/m². So the half of it around that boundary was held, which can leave the work a few per cent high. The grains are distorted even in their middles (an atom's neighbours lie up to 0.21 Å from their places), so the two boundaries interact. 63% of the cell's atoms fit neither grain, so this is a wide layer, perhaps of another phase, whose energy needn't be a sharp boundary's and may depend on the cell.", "r²SCAN": 3.65, "PBEsol": 3.92, "RPBE": 3.18}, {"member": "Zr", "note": "In our r²SCAN single points the ω phase lies about 15 meV an atom below hcp, so an ω-like core would be favoured. Few or none of the search's random starts led straight to this form, so a lower one may well exist. The grains are distorted even in their middles (an atom's neighbours lie up to 0.17 Å from their places), so the two boundaries interact. 59% of the cell's atoms fit neither grain, so this is a wide layer, perhaps of another phase, whose energy needn't be a sharp boundary's and may depend on the cell.", "r²SCAN": 3.1, "PBEsol": 3.24, "RPBE": 2.63}]}, {"quantity": "the excess volume, in Å³/Å²", "methods_and_checks": [{"for": ["Co"], "about": "DFT at 0 K in the DFT code, on the lowest form that a search with potentials found, but for any that was set aside. The parted faces keep the boundary's repeat, with no larger reconstruction, and may keep part of the boundary. This sort missed its lab check, of clean boundaries in metals. The median of three of our higher-energy boundaries stood for a polycrystal. The energies were measured hot, and ours are at 0 K. Works of separation are unchecked."}, {"for": ["Hf", "Os", "Re", "Ru", "Ti", "Zr"], "about": "DFT at 0 K in the DFT code, on the lowest form that a search with potentials found, but for any that was set aside. r²SCAN relaxed it, and PBEsol and RPBE are single points, scaled to their own bulk volumes. The parted faces keep the boundary's repeat, with no larger reconstruction, and may keep part of the boundary. This sort missed its lab check, of clean boundaries in metals. The median of three of our higher-energy boundaries stood for a polycrystal. The energies were measured hot, and ours are at 0 K. Works of separation are unchecked."}], "members": [{"member": "Co"}, {"member": "Hf", "r²SCAN": 0.13}, {"member": "Os", "r²SCAN": 0.35}, {"member": "Re", "r²SCAN": 0.24}, {"member": "Ru", "r²SCAN": 0.3}, {"member": "Ti", "note": "In our r²SCAN single points the ω phase lies about 15 meV an atom below hcp, so an ω-like core would be favoured. With all its atoms free, the cleaved cell's thin grains or its second boundary changed, and r²SCAN's work of separation was 3.62 J/m². So the half of it around that boundary was held, which can leave the work a few per cent high. The grains are distorted even in their middles (an atom's neighbours lie up to 0.21 Å from their places), so the two boundaries interact. 63% of the cell's atoms fit neither grain, so this is a wide layer, perhaps of another phase, whose energy needn't be a sharp boundary's and may depend on the cell.", "r²SCAN": 0.1}, {"member": "Zr", "note": "In our r²SCAN single points the ω phase lies about 15 meV an atom below hcp, so an ω-like core would be favoured. Few or none of the search's random starts led straight to this form, so a lower one may well exist. The grains are distorted even in their middles (an atom's neighbours lie up to 0.17 Å from their places), so the two boundaries interact. 59% of the cell's atoms fit neither grain, so this is a wide layer, perhaps of another phase, whose energy needn't be a sharp boundary's and may depend on the cell.", "r²SCAN": 0.09}]}]}